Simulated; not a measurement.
{"formula": "BAs", "space_group": "F-43m", "property": "the band gap in the modified Becke–Johnson potential, a semilocal stand-in for a hybrid", "method": {"name": "the mBJ potential, starting from the crystal as relaxed in r²SCAN", "program": "VASP 6.6.1", "run_in": "mBJ", "in_general": "Tran and Blaha's potential (2009) is made for gaps. It is self-consistent on the ground state's structure and magnetic order, without spin–orbit coupling. In our tests against measured gaps, it erred by 0.2 eV without bias for 29 common s–p semiconductors, where r²SCAN was 0.55 too low. mBJ averaged 0.7 too low for wide-gap insulators, 0.4 for empty d shells and 1.3 for copper(I). Open d shells can be far off. VASP gives the potential and its levels, and our own scripts find the band edges.", "caveats": ["The authors of mBJ fitted its two parameters to the measured band gaps of 23 solids, and this crystal may have been among them."]}, "structure": {"cell": {"a": 4.784}, "sites": [["B", "4a", 0, 0, 0], ["As", "4c", 0.25, 0.25, 0.25]], "relaxed_in": "r²SCAN", "starting_structure": "a measured one from the Crystallography Open Database"}, "values": {"band_gap_in_mBJ_in_eV": 1.75, "excess_of_the_least_direct_gap_over_the_band_gap_in_mBJ_in_eV": 2.04}, "notes_on_the_results": {"notes": ["Band gap in mBJ, by VASP, on the structure that r²SCAN gave: 1.75 eV, indirect, from Γ to a point near k = (0.78, 0, 0). The least direct gap is 3.79 eV, at Γ. Here k is in the reciprocal axes of the conventional cell.", "The potential's strength c, which follows from the cell's mean of |∇ρ|/ρ, is 1.21. Becke and Johnson's own potential has c = 1.", "Band gap in r²SCAN itself, by our DFT code in the ground state: 1.38 eV, indirect, from Γ to a point near k = (0.78, 0, 0)."]}, "run_times": {"this_calculation": ["VASP, mBJ ground state and band-edge search (2 atoms, 7×7×7 k-mesh): 20 s on 16 vCPUs (AMD EPYC)."]}}